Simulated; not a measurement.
{"formula": "UNpIr6", "space_group": "P4/mmm", "property": "Bader charges", "method": {"name": "r²SCAN, with Bader's analysis of the density", "program": "our DFT code", "known_error": "In our tests on over 100 crystals, our DFT code's and VASP's mean charges of an element differed by 0.01 e in the median, and by about 0.3 e at most, in perchlorates, where our DFT code's match a calculation with all the electrons."}, "notes": ["Sites are numbered by element in the order of the structure's list, and are given only where an element's atoms differ by 0.05 e or more.", "A Bader charge is not an oxidation state: in a salt it's usually smaller, and in an alloy it also counts how the atoms share the space.", "Our own script averages the atoms' charges, and gives any maximum of the density on a bond between two like atoms of a non-metal or metalloid to those atoms.", "Electrons between the atoms, as in an electride, count as an atom's unless the density has a maximum there.", "The values leave out spin–orbit coupling.", "The remaining notes are on the crystal's structure and ground state.", "A partly filled 5f shell has several states in r²SCAN, and a calculation can end in one that is up to 0.1 eV per atom above the lowest, with another gap and another ranking of the magnetic orders. In our tests, r²SCAN's volumes for metals with moments on uranium, plutonium or americium ran from 6% too small to 15% too large.", "The ground state's moments on neptunium are the spins alone, without the orbital moments that spin–orbit coupling brings. The real moments on neptunium, and their order, may be quite different, and in many such metals they vanish.", "DFT can miss strong correlation in the 5f bands of uranium and neptunium, so the real states at the Fermi level may be quite different.", "r²SCAN can give a metal moments that are too large, or that the real one lacks, and can choose the wrong order."], "values": {"mean_charges_e": {"U": 1.63, "Np": 1.54, "Ir": -0.53}, "charges_of_unlike_sites_e": {"Ir1": -0.48, "Ir2": -0.58, "Ir3": -0.53}, "mean_basin_volumes_Å3": {"U": 15.2, "Np": 15.9, "Ir": 16.8}}, "structure": {"cell": {"a": 4.036, "c": 8.096}, "sites": [["U", "1a", 0, 0, 0], ["Np", "1b", 0, 0, 0.5], ["Ir", "1c", 0.5, 0.5, 0], ["Ir", "1d", 0.5, 0.5, 0.5], ["Ir", "4i", 0, 0.5, 0.2412]], "relaxed_in": "r²SCAN", "starting_structure": "a calculated one from the Alexandria database"}, "ground_state": {"method": "r²SCAN", "program": "our DFT code", "energy_above_hull_meV_per_atom": 0, "magnetic_order": "antiferromagnetic"}, "run_times": {"this_property": ["Our DFT code, r²SCAN single point with Bader charges (16 atoms, 360 k-points, spin-polarised): 1.9 min on 16 vCPUs (Intel Xeon)."]}}